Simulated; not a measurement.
{"property": "core-level binding energies and their shifts (XPS)", "surface": "bare monoclinic ZrO₂(-111)", "species": "N2H4 (hydrazine), adsorbed whole. 2 of its N are each bonded to 1 Zr of the surface. It donates 1 hydrogen bond.", "structure_from": "r²SCAN+rVV10 in our DFT code relaxed it, after a search with a learned potential. It's the lowest structure found in which the adsorbate stays whole, and its reactions, which may lead lower, weren't searched for. In that functional it lies at -1.95 eV from the clean slab and the free adsorbate.", "series": ["Core levels after adsorption of N2H4 on bare oxides, changing the oxide", "Core levels after adsorption of N2H4 on monoclinic ZrO₂(-111), changing how the surface is ended"], "slab": "The slab was cut from the bulk crystal, with 3 trilayers, of which the lowest is held. Its back is bare and relaxed. Here its cell has 72 O, 36 Zr, 2 N and 4 H in all, on 1.33 nm², which makes 0.75 of the added species per nm².", "definition": "A binding energy is the energy that takes one electron out of that atom's core shell, with the other electrons relaxed and the nuclei held, as in the main line of an X-ray photoelectron spectrum (XPS). It counts from the clean face's vacuum level, with the substrate's own lines held where they are on the clean face, as spectra are aligned in practice. A measured spectrum counts from the sample's Fermi level, and so lies several eV lower, so it's the distances between the lines here, the substrate's included, that compare with one. A shift is this line less the other, so that a positive one is a higher binding energy. Its initial-state part is the change in the depth of the shell's Kohn–Sham level without a hole, and its final-state part is the rest, which is negative where the hole is better screened. Satellites, multiplets and vibrations are left out.", "method": "Plane-wave PAW DFT in VASP 6.6.1, in r²SCAN, HSE06 and PBEsol, all on that one structure, with a cutoff of 450 eV, real-space projectors, Gaussian smearing of 0.05 eV, the Γ point, and the Coulomb kernel cut off across the vacuum. The PAW files are O, Zr_sv, N_GW and H. Each energy is the difference of two self-consistent total energies, with and without the hole (ΔSCF). The hole is spherical and has no spin, and the rest of the core is frozen. The runs have no spin. The electron leaves the slab. Our own classical correction turns the thin slab, with a hole in every cell, into a thick solid with one hole. It treats the hole as a charge in a layered dielectric (after Komsa and Pasquarello, Phys. Rev. Lett. 110, 095505, 2013), whose permittivity is the slab's own answer to a field in r²SCAN. With a hole the bands' fillings are held, with few or no empty bands, so VASP's warnings of too few bands and of their order are expected. The energy is minimised until a step gains under 3 meV, or for at most 16 steps (twice, if those still gain over 30), in PBEsol from the ground state's orbitals, and then in each other functional from the last one's. That aims at the state which grows out of the ground state, though where the hole pulls an empty level down, electrons can drift into it. Charges are Bader's, from critic2, and count the hole's own. They're only a rough guide to a shift, since a hole makes its atom's basin swell, and the border between two atoms of one element moves easily. So a species' gain of Bader electrons overstates what the hole draws from the slab, most of all where its atom is bonded to the surface. A bond here is a distance within about 0.4 Å of the sum of two covalent radii.", "scale": "The calculation gives only differences, so each functional is made to match one measured line of each element, which no shift depends on: N 1s at 405.52 eV in NH3 gas (as given by Jana and Herbert, 2023); Zr 3d5/2 at 178.8 eV from the Fermi level in zirconium (as given by the X-Ray Data Booklet), with HSE06 made to match r²SCAN on ZrCl4 gas instead; O 1s at 539.9 eV in H2O gas (as given by Ozaki et al., 2016). ", "known_errors": "Our lab check was on OH, water and small molecules on oxides, half of them on TiO₂. r²SCAN missed 14 measured shifts between two lines of one element in one sample by 0.30 eV on average, or 11% of their mean size (HSE06 by 0.31 eV and PBEsol by 0.29 eV), and by 1.1 at most, and had the right sign in 14 of the 14 of 0.2 eV or more. It missed 4 distances between lines of unlike elements by 0.34 eV on average, or 0.16% (HSE06 by 0.26 eV and PBEsol by 0.53 eV), and by 0.5 at most. That met our own marks. It had no case like this one, with such a species on this sort of substrate, so these values' errors may be larger. A transition metal's own line in a compound is less sure: r²SCAN missed 6 measured shifts of Ti, Cr, Fe and Co between gases by 0.45 eV on average, or 18% (HSE06 by 0.30 eV). The scale of Zr is set in a metallic crystal, and carries over to other materials less well. On such scales r²SCAN's binding energies of gases were off from measurements by -0.1 to +0.1 eV for Sn, -1.2 to -0.3 eV for Ti, -1.1 to -0.3 eV for Cr, +0.3 to +0.4 eV for Fe and +0.2 to +0.9 eV for Co (at most 0.3%), and no other element was tested. A distance between such a line and another element's has that error too, and shifts between like compounds should be surer. On the molecules by which we chose the PAW files, r²SCAN's shifts differed on average from those of all-electron PySCF, whose whole core relaxes, by 0.04 eV for N (1%; 8 molecules; 0.02 eV in the final-state part alone), 0.05 eV for Zr (2%; 4 molecules; 0.05 eV in the final-state part alone) and 0.03 eV for O (2%; 8 molecules; 0.05 eV in the final-state part alone). In tests on a few insulators and semiconductors, a line moved by 0.03 eV on average and 0.16 at most with the holes twice as far apart, at the same coverage (21 holes, in PBEsol); by 0.03 eV on average and 0.10 at most with a thicker slab (9 holes, in PBEsol); by 0.01 eV on average and 0.08 at most with a finer k-mesh (15 holes, in PBEsol); by 0.03 eV on average and 0.13 at most with a cutoff of 600 eV and exact projectors (9 holes, in r²SCAN). Between our thin slabs of one compound, the distance of the substrate's own lines from each other varies by up to about 0.4 eV (0.7 in SrTiO₃). No shift of a surface species from a free molecule was checked against measurements, and such a one also has the error of the face's vacuum level. The lines are for this coverage, and include the field of the species in the other cells. In three PBEsol tests outside metals, a quarter of the coverage moved a line by 0.14 to 0.37 eV, or 14 to 27% of the species' change to the vacuum level. A line also depends on its structure: bonds 0.02 Å shorter moved one molecule's Hf 4f by 0.22 eV.", "substrate": {"about": "Its own lines are of a hole on one atom near the clean slab's middle, which is only 4 Å under its outermost atoms, moved by their initial-state shifts to the mean of that element's atoms there.", "binding_energy_eV": {"Zr 3d5/2": {"r²SCAN": 186.73, "HSE06": 186.76, "PBEsol": 186.43}, "O 1s": {"r²SCAN": 535.15, "HSE06": 535.18, "PBEsol": 535.34}}, "standard_deviation_of_those_atoms'_levels_in_r²SCAN_eV": {"Zr": 0.09, "O": 0.29}, "electronic_permittivity_in_the_slab's_middle_in_r²SCAN": 4.8, "change_of_the_vacuum_level_from_the_clean_face's_in_r²SCAN_eV": -0.9}, "lines": [{"line": "N 1s", "atom": "N1", "which_is": "N in N2H4, bonded to 2 H and N, and to Zr of the surface", "atoms_like_it_with_itself": 1, "bond_lengths_ang": {"H": [1.02, 1.04], "N": [1.45], "surface Zr": [2.48]}, "hydrogen_bonds": ["donated to O, 1.88 Å from the H"], "height_over_the_clean_face's_outermost_heavy_atom_ang": 0.9, "binding_energy_eV": {"r²SCAN": 406.27, "HSE06": 406.36, "PBEsol": 406.25}, "shifts": [{"from": "free N2H4's N bonded to 2 H and N", "eV": {"r²SCAN": 0.31, "HSE06": 0.37, "PBEsol": 0.25}, "initial-state_part_in_r²SCAN_eV": 2.33, "final-state_part_in_r²SCAN_eV": -2.02}], "in_r²SCAN": {"bader_charge_without_and_with_the_hole_e": [-0.89, -0.96], "species'_gain_of_bader_electrons_with_the_hole": 0.23, "correction_for_the_hole's_images_already_included_eV": 2.41}}, {"line": "N 1s", "atom": "N2", "which_is": "N in N2H4, bonded to 2 H and N, and to Zr of the surface", "atoms_like_it_with_itself": 1, "bond_lengths_ang": {"H": [1.02, 1.02], "N": [1.45], "surface Zr": [2.53]}, "height_over_the_clean_face's_outermost_heavy_atom_ang": 0.9, "binding_energy_eV": {"r²SCAN": 406.84, "HSE06": 406.93, "PBEsol": 406.8}, "shifts": [{"from": "free N2H4's N bonded to 2 H and N", "eV": {"r²SCAN": 0.88, "HSE06": 0.93, "PBEsol": 0.8}, "initial-state_part_in_r²SCAN_eV": 2.8, "final-state_part_in_r²SCAN_eV": -1.92}], "in_r²SCAN": {"bader_charge_without_and_with_the_hole_e": [-0.85, -0.97], "species'_gain_of_bader_electrons_with_the_hole": 0.21, "correction_for_the_hole's_images_already_included_eV": 2.43}}, {"line": "Zr 3d5/2", "atom": "Zr3", "which_is": "surface Zr bonded to 6 O, and to N of the species", "atoms_like_it_with_itself": 2, "bond_lengths_ang": {"O": [2.06, 2.13, 2.14, 2.15, 2.17, 2.17], "species N": [2.53]}, "height_over_the_clean_face's_outermost_heavy_atom_ang": -1.4, "binding_energy_eV": {"r²SCAN": 186.75, "HSE06": 186.8, "PBEsol": 186.43}, "shifts": [{"from": "the substrate's own line", "eV": {"r²SCAN": 0.02, "HSE06": 0.04, "PBEsol": 0.01}, "initial-state_part_in_r²SCAN_eV": -0.04, "final-state_part_in_r²SCAN_eV": 0.06}], "in_r²SCAN": {"bader_charge_without_and_with_the_hole_e": [2.62, 2.66], "range_of_the_like_atoms'_initial-state_shifts_from_this_one_eV": [0.0, 0.1], "correction_for_the_hole's_images_already_included_eV": 2.11}}], "agreement_of_the_functionals": {"shifts_whose_sign_they_agree_on": 2, "shifts_whose_sign_they_disagree_on": 0, "other_shifts_within_0.1_eV_of_zero_in_one_or_more": 1, "their_mean_span": "0.10 eV, or 24% of the shifts' mean size"}, "clean_face's_top_atoms'_binding_energies_in_r²SCAN_eV": ["Zr bonded to 6 O, 1.4 Å deep: 186.75", "Zr bonded to 7 O, 1.4 Å deep: 186.50"], "structure": {"about": "In Å, with z along the outward normal. The atoms with lines are numbered, and the rest of the species and the slab's nearest atoms follow.", "cell_ang": [[11.97, 0.0, 0.0], [-4.981, 11.115, 0.0], [0.0, 0.0, 21.0]], "atoms": ["N1 0.00 0.00 0.00", "N2 1.20 -0.82 0.00", "Zr3 1.87 -1.49 -2.34", "H -0.43 -0.01 0.92", "H 0.29 0.97 -0.21", "H 0.91 -1.76 0.30", "H 1.87 -0.47 0.68", "O 0.80 2.62 -0.96", "O -0.08 -2.06 -2.01", "O 3.13 0.05 -3.08", "O 2.30 -3.51 -2.88", "O 3.78 -1.94 -1.47", "O 1.50 -1.62 -4.48", "O 0.69 0.33 -2.50", "Zr -1.30 -0.29 -2.09", "O -1.91 1.82 -1.46", "Zr 1.97 1.95 -2.46", "O 0.19 -4.57 -0.94", "Zr -0.67 3.67 -1.87", "Zr 2.80 0.00 -5.24", "Zr 2.63 -3.46 -4.99", "O -2.50 -1.87 -1.37", "Zr 4.99 -0.04 -1.85", "O 3.94 -1.88 -5.14", "Zr 4.35 -3.98 -2.09"]}, "run_times": ["the ground state of a slab in VASP, in PBEsol and then r²SCAN and then HSE06, with its answer to a field (114 atoms): 2,529 s on 16 vCPUs (AMD EPYC).", "a core hole of a slab in VASP, in PBEsol and then r²SCAN and then HSE06, 3 runs (114 atoms): 1,639 to 2,332 s each on 16 vCPUs (AMD EPYC)."]}